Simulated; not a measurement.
{"formula": "Ag2CuTaTe4", "space_group": "P-42m", "property": "Seebeck coefficient against doping and temperature", "of": {"carriers": "holes"}, "method": {"name": "Boltzmann equation at a constant relaxation time, on r²SCAN's bands with spin–orbit coupling and without rVV10", "program": "The DFT code and BoltzTraP2 26.3.1", "known_error": "In our only tests with gaps over 1 eV in r²SCAN, on three oxides and TiCoSb, whose gaps reach 2.2 eV, it fell short of all 14 measured coefficients, typically by a third."}, "notes": ["BoltzTraP2 interpolated the bands from 156 k-points that symmetry leaves distinct, and misses further points near the edges by about 2 meV.", "Each mass is that of one parabolic band with as many holes and the same conductivity or Seebeck coefficient.", "The values without an axis are for grains of all orientations side by side.", "While one sign of carrier conducts, the coefficient depends on how the relaxation time changes with energy, and not on its length. The second set of values has scattering in proportion to the density of states, which in doped crystals missed measurements by more, nearly always falling short, and sometimes had the wrong sign.", "Doping only moves the Fermi level in the static crystal's bands, which is crude at 10²¹ per cm³. Phonon drag and polarons are left out, and whether the crystal can be so doped or so heated isn't calculated.", "The remaining notes are on the crystal's structure and ground state.", "r²SCAN+rVV10 puts Cu's and Ag's filled d levels too high, so such a compound's gap is typically 0.6 to 1.1 eV too narrow, and can close."], "caution": "Some of these results are doubtful; see the notes after them.", "values": {"net_doping_per_cm3": [1e+18, 1e+19, 1e+20, 1e+21], "seebeck_coefficient_microvolt_per_K": {"300 K": [436, 245, 107, 41], "600 K": [560, 365, 192, 76], "900 K": [630, 440, 254, 107]}, "seebeck_coefficient_with_scattering_by_density_of_states_microvolt_per_K": {"300 K": [370, 180, 42, 2], "600 K": [467, 272, 100, 8], "900 K": [533, 338, 153, 23]}, "seebeck_coefficient_by_axis_microvolt_per_K": {"a": {"300 K": [436, 244, 103, 35], "600 K": [554, 359, 185, 66], "900 K": [623, 431, 244, 96]}, "c": {"300 K": [438, 250, 124, 57], "600 K": [584, 390, 218, 101], "900 K": [659, 474, 287, 134]}}, "conductivity_over_relaxation_time_1e18_per_ohm_m_s": {"300 K": [0.048, 0.48, 4.4, 31], "600 K": [0.043, 0.42, 4.0, 28], "900 K": [0.036, 0.36, 3.4, 25]}, "conductivity_over_relaxation_time_by_axis_1e18_per_ohm_m_s": {"a": {"300 K": [0.06, 0.6, 5.4, 35], "600 K": [0.052, 0.52, 4.8, 31], "900 K": [0.043, 0.42, 4.0, 27]}, "c": {"300 K": [0.024, 0.23, 2.3, 23], "600 K": [0.024, 0.23, 2.4, 23], "900 K": [0.023, 0.23, 2.3, 20]}}, "undoped_seebeck_coefficient_microvolt_per_K": {"600 K": 410, "900 K": 315}, "undoped_seebeck_coefficient_with_scattering_by_density_of_states_microvolt_per_K": {"600 K": 892, "900 K": 599}, "undoped_seebeck_coefficient_by_axis_microvolt_per_K": {"a": {"600 K": 560, "900 K": 406}, "c": {"600 K": -42, "900 K": 67}}, "undoped_conductivity_over_relaxation_time_1e18_per_ohm_m_s": {"600 K": 4.8e-05, "900 K": 0.0047}, "undoped_conductivity_over_relaxation_time_by_axis_1e18_per_ohm_m_s": {"a": {"600 K": 5.4e-05, "900 K": 0.0051}, "c": {"600 K": 3.6e-05, "900 K": 0.0037}}, "undoped_carriers_of_each_sign_per_cm3": {"600 K": 780000000000000.0, "900 K": 9.1e+16}, "fermi_level_below_the_valence_band_top_eV": {"300 K": [-0.07, 0.0, 0.11, 0.32], "600 K": [-0.2, -0.07, 0.07, 0.3], "900 K": [-0.36, -0.18, 0.01, 0.27]}, "conductivity_mass_in_electron_masses": {"300 K": [0.58, 0.59, 0.65, 0.91], "600 K": [0.66, 0.66, 0.71, 0.99], "900 K": [0.78, 0.79, 0.83, 1.1]}, "seebeck_mass_in_electron_masses": {"300 K": [0.64, 0.65, 0.84, 1.4], "600 K": [0.84, 0.85, 0.96, 1.3], "900 K": [1.0, 1.0, 1.1, 1.3]}, "highest_power_factor_over_relaxation_time_1e10_W_per_m_K2_s": {"300 K": 5.7, "600 K": 18, "900 K": 31}, "doping_at_that_power_factor_per_cm3": {"300 K": 4e+20, "600 K": 4e+20, "900 K": 5e+20}, "seebeck_coefficient_at_that_power_factor_microvolt_per_K": {"300 K": 60, "600 K": 110, "900 K": 143}, "with_a_coefficient_of_at_least_100_microvolt_per_K": {"highest_power_factor_over_relaxation_time_1e10_W_per_m_K2_s": {"300 K": 5.1}, "doping_at_that_power_factor_per_cm3": {"300 K": 1e+20}, "seebeck_coefficient_at_that_power_factor_microvolt_per_K": {"300 K": 101}}, "gap_of_these_bands_eV": 1.22}, "structure": {"cell": {"a": 6.309, "c": 5.967}, "sites": [["Ag", "2e", 0.5, 0, 0], ["Cu", "1b", 0.5, 0.5, 0.5], ["Ta", "1d", 0.5, 0.5, 0], ["Te", "4n", 0.2587, 0.2587, 0.2683]], "relaxed_in": "r²SCAN+rVV10", "starting_structure": "a calculated one, made by putting other elements into a structure from the Materials Project or the Crystallography Open Database and relaxing it with the learned potential PET-OMat"}, "ground_state": {"method": "r²SCAN+rVV10", "program": "dft", "energy_above_hull_meV_per_atom": 0, "magnetic_order": "none"}, "notes_on_the_results": {"notes": ["The bands have a gap of 1.22 eV, against a gap of 1.30 eV without spin–orbit coupling.", "Within 0.3 eV of their top, the valence bands have maxima at A (one valley) and at A (one valley, 0.10 eV lower). Valleys with a barrier of under 15 meV between them count as one.", "The undoped values hang on the gap, and the coefficient above all on the assumption that electrons and holes have the same relaxation time. At 600 and 900 K they hold only for a perfect crystal, since a real one's defects can outnumber so few carriers. At 600 K the coefficient can be tens of μV/K off, since the sums count no state over 18 kT from the Fermi level. At 300 K the gap is too wide for the sums to give them.", "The highest power factor is sought among the dopings of 10¹⁷ to 10²¹ per cm³ that give the coefficient the carriers' own sign, and leave the Fermi level within 0.5 eV of the gap. At 300 K its coefficient is under 100 μV/K in size, so the carriers' own conduction of heat would leave a poor thermoelectric."]}, "run_times": {"this_property": ["r²SCAN single point, 2 runs (8 atoms): 9 s (36 k-points) and 21 s (180 k-points) on 4 vCPUs (AMD EPYC).", "r²SCAN single point with band energies, 3 runs (8 atoms, 36 k-points): from 17 s (bands at 13 k-points) to 32 s (bands at 56 k-points) on 4 vCPUs (AMD EPYC), summing to 69 s.", "r²SCAN+SOC single point with band energies, 3 runs (8 atoms, 36 k-points): from 16 s (bands at 47 k-points) to 95 s (bands at 119 k-points) on 16 vCPUs (Intel Xeon), summing to 2.3 min.", "BoltzTraP2, band interpolation and Boltzmann transport (8 atoms, 16 bands, 156 irreducible k-points): 5 s on 4 vCPUs (AMD EPYC).", "BoltzTraP2, band interpolation and search for valleys (8 atoms, 16 bands, 156 irreducible k-points): 2 s on 4 vCPUs (AMD EPYC).", "Together these used 44 vCPU-minutes."]}}